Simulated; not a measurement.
{"formula": "KAsSe2", "space_group": "Cc", "property": "an insulator's gap by self-consistent GW, the same whatever the starting functional", "method": {"name": "QSGW, starting from the crystal as relaxed in r²SCAN+rVV10", "program": "VASP 6.6.1; our DFT code", "as_run": ["QSGW, by VASP on top of our DFT code's G₀W₀, on the structure that r²SCAN+rVV10 relaxed in our DFT code, without spin–orbit coupling or phonons. Starting from HSE06, the levels and orbitals are iterated in both G and the screening."], "by_quantity": ["band gap, least direct gap: QSGW"], "in_general": "Quasiparticle self-consistent GW iterates the levels and orbitals until they reproduce themselves, so it doesn't depend on the starting functional. Its screening lacks the attraction between electrons and holes and is too weak, so its gaps were 0.55 eV wider than measured ones on average over 154 crystals (Großmann and colleagues, 2025). Spin–orbit coupling and phonons, which both narrow gaps, are left out. Our DFT code calculates the first step and VASP the further cycles. Our own scripts extrapolate the first step in plane waves and k-points, add the cycles' change, corrected for their coarse mesh, and interpolate onto denser bands.", "caveats": ["It is sometimes given in P1, a subgroup of this structure's Cc."]}, "notes": ["QSGW, by VASP on top of our DFT code's G₀W₀, on the structure that r²SCAN+rVV10 relaxed in our DFT code, without spin–orbit coupling or phonons. Starting from HSE06, the levels and orbitals are iterated in both G and the screening."], "structure": {"cell": {"a": 7.72, "b": 10.449, "c": 12.673, "beta": 108.74}, "sites": [["K", "4a", 0, 0.028, 0], ["K", "4a", 0.0606, 0.2808, 0.7653], ["As", "4a", 0.014, 0.4275, 0.4419], ["As", "4a", 0.0683, 0.3412, 0.173], ["Se", "4a", 0.3057, 0.4881, 0.2085], ["Se", "4a", 0.3557, 0.2259, 0.004], ["Se", "4a", 0.3409, 0.0529, 0.7416], ["Se", "4a", 0.3773, 0.1285, 0.4764]], "relaxed_in": "r²SCAN+rVV10", "starting_structure": "a calculated one from the Materials Project"}, "values": {"band_gap_by_QSGW_in_eV": 3.38, "least_direct_gap_by_QSGW_in_eV": 3.45}, "notes_on_the_results": {"notes": ["Band gap by QSGW: 3.38 eV, indirect, from a point near k = (0, 0.35, 0) to a point near k = (0.05, 1, −0.21). The least direct gap is 3.45 eV, at a point near k = (0, 1, 0.17). Here k is in the reciprocal axes of the conventional cell.", "Between the two edge states HSE06 gives a gap of 2.29 eV, one step of GW from it gives 3.04 and QSGW gives 3.38."], "on_the_method": {"caveats": ["The numerical error is about ±0.10 eV, its largest part from the cycles' k-mesh."], "uncertainty_of_the_calculation": {"band gap": "0.1 eV"}}}, "run_times": {"this_calculation": ["Our DFT code, G₀W₀@HSE06 quasiparticle energies with their ground state, 2 runs (16 atoms, 1,211 bands, 100 eV screening cutoff): 27 s (4 k-points) and 4.5 min (12 k-points) on 16 vCPUs.", "Our DFT code, G₀W₀@r²SCAN quasiparticle energies with their ground state, 2 runs (16 atoms, 2 k-points): 27 s (1,211 bands, 100 eV screening cutoff) and 41 s (1,295 bands, 105 eV screening cutoff) on 4 vCPUs (AMD EPYC).", "Our DFT code, G₀W₀@r²SCAN quasiparticle energies with their ground state (16 atoms, 2 k-points, 2,441 bands, 165 eV screening cutoff): 55 s on 16 vCPUs (AMD EPYC).", "Our DFT code, G₀W₀@r²SCAN quasiparticle energies with their ground state (16 atoms, 2 k-points, 4,720 bands, 260 eV screening cutoff): 2.0 min on 60 vCPUs (AMD EPYC).", "Our DFT code, r²SCAN+rVV10 single point with band energies (16 atoms, 24 k-points, bands at 4 k-points): 32 s on 4 vCPUs (Intel Xeon)."]}}